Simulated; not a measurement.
{"formula": "Cu2O", "space_group": "Pn-3m", "property": "a dopant's or impurity's charge states, levels and formation energy", "of": {"defect": "interstitial Au"}, "series": ["Guests between the atoms in Cu2O (Pn-3m)", "Au between the atoms in different crystals"], "results": {"r²SCAN": {"method": {"name": "r²SCAN supercell at one k-point, searched from several starting structures in PBEsol, corrected for its size, and set against HSE06's band edges", "program": "VASP 6.6.1 for the supercells and the alignment of the band edges, and our DFT code for the host's permittivities, gap in HSE06 and competing phases, with our own scripts for the search, the relaxations and the size correction", "known_error": "As it's run here, against 10 measured levels of interstitials (all in Si or Ge), this method was 0.08 eV off on average, or 7% of the gap (18% at worst), where guessing mid-gap is 27% off. Any that it didn't find in the gap (2) count as at its edge. That passed our mark. As it's run here, against 33 measured levels of 4d and 5d metals on a site (21 in Si or Ge), this method was 0.18 eV off on average, or 14% of the gap (35% at worst), and mostly too high, where guessing mid-gap is 26% off. Any that it didn't find in the gap (5) count as at its edge. That passed our mark. The tests of the method as it's run here weren't blind: the calculation, and our rules for which values count, were refined after results on those cases had been seen, though nothing was fitted to them. Formation energies were checked only for 8 interstitial 3d metals in Si, and were 0.43 eV (16%) from measured ones on average, and mostly too low.", "formation_energies": "They are VASP's, and aren't shifted to our DFT code's, since no repeat in that code gave one. Only one of the host's elements is set by our DFT code's formation energy of the host. VASP's PAW files here are lighter, and on 247 binary compounds such files' formation energies differed from our DFT code's by 2% on average, but by up to 0.6 eV an ion in oxides."}, "values": {"stable_charges": null, "transition_levels": null, "formation_energy_with_fermi_level_at_valence_band_top_eV": null, "formation_energy_with_fermi_level_in_mid_gap_eV": null}}, "HSE06": {"method": {"name": "HSE06 supercell at one k-point, with the atoms relaxed from where r²SCAN left them after a search in PBEsol, and corrected for its size", "program": "Our DFT code, after the semilocal runs in VASP 6.6.1, with our own scripts for the search, the relaxations and the size correction", "known_error": "As it's run here, against 9 measured levels of interstitials (all in Si or Ge), this method was 0.13 eV off on average, or 12% of the gap (28% at worst), where guessing mid-gap is 26% off. Any that it didn't find in the gap (2) count as at its edge. That missed our pass mark, since it lacked over a fifth of the levels. It gave no value for 1 more. As it's run here, against 33 measured levels of 4d and 5d metals on a site (21 in Si or Ge), this method was 0.12 eV off on average, or 10% of the gap (32% at worst), and mostly too high, where guessing mid-gap is 26% off. Any that it didn't find in the gap (6) count as at its edge. That passed our mark. The tests of the method as it's run here weren't blind: the calculation, and our rules for which values count, were refined after results on those cases had been seen, though nothing was fitted to them."}, "values": {"stable_charges": null, "transition_levels": null}}, "DD-RSH-CAM": {"method": {"name": "DD-RSH-CAM supercell at one k-point, with the atoms relaxed from where r²SCAN left them after a search in PBEsol, and corrected for its size", "program": "Our DFT code, after the semilocal runs in VASP 6.6.1, with our own scripts for the search, the relaxations and the size correction", "known_error": "As it's run here, against 9 measured levels of interstitials (all in Si or Ge), this method was 0.23 eV off on average, or 20% of the gap (54% at worst), and mostly too high, where guessing mid-gap is 26% off. Any that it didn't find in the gap (2) count as at its edge. That missed our pass mark, since it lacked over a fifth of the levels. It gave no value for 1 more. As it's run here, against 31 measured levels of 4d and 5d metals on a site (21 in Si or Ge), this method was 0.17 eV off on average, or 13% of the gap (32% at worst), and mostly too high, where guessing mid-gap is 25% off. Any that it didn't find in the gap (6) count as at its edge. That passed our mark. It gave no value for 2 more. The tests of the method as it's run here weren't blind: the calculation, and our rules for which values count, were refined after results on those cases had been seen, though nothing was fitted to them."}, "values": {"stable_charges": null, "transition_levels": null}}}, "agreement": "No functional gave this defect settled charges or levels, so there are none to compare.", "explaining_quantities": {"about": "These are for the first supercell, and the charges that came out stable, except those whose energy is only an estimate. Each functional relaxes from the last one's structure, and stops once it's predicted to gain under 8 meV more (16 in r²SCAN, after its first step), so distances may be a few hundredths of an Å off its own minimum, or still the last one's. One k-point can split bonds that should be equal, by as much as 6% for a soft centre in a narrow gap, and so a splitting of that size doesn't show a real distortion. A guest's move off its site may be false too. Orbitals are Kohn–Sham ones at the supercell's one k-point, which misses the band edges, and count from that functional's own valence-band top with no correction for the cell's charge, so they aren't transition levels. The nearest atoms needn't all be bonded.", "host_band_edges_on_r²SCAN's_structure_with_the_mean_potentials_aligned": {"r²SCAN": {"valence_band_top_eV": 0.0, "conduction_band_bottom_eV": 0.79}, "HSE06": {"valence_band_top_eV": -0.82, "conduction_band_bottom_eV": 1.21}}, "r²SCAN": {"moments_and_shares": "within VASP's atomic spheres", "by_charge": {"+1": {"is_settled": false, "nearest_atoms_Å": {"Cu": [2.42, 2.47, 2.49, 2.53, 2.54, 2.58], "O": [2.61, 2.62]}, "largest_move_of_a_host_atom_Å": 0.76, "the_cell's_moment_μB": 0, "highest_filled_orbital": {"eV": -0.16, "percent_on_the_guest": 2}, "lowest_empty_orbital": {"eV": 0.23, "percent_on_the_guest": 13}}}}, "HSE06": {"moments_and_shares": "Hirshfeld's and Voronoi's, in our DFT code", "by_charge": {"+1": {"is_settled": false, "nearest_atoms_Å": {"Cu": [2.43, 2.44, 2.46, 2.53, 2.54, 2.56], "O": [2.47, 2.5]}, "largest_move_of_a_host_atom_Å": 0.67, "the_cell's_moment_μB": 0, "highest_filled_orbital": {"eV": -0.14, "percent_on_the_guest": 3}, "lowest_empty_orbital": {"eV": 1.31, "percent_on_the_guest": 18}}}}, "DD-RSH-CAM": {"moments_and_shares": "Hirshfeld's and Voronoi's, in our DFT code", "by_charge": {"+1": {"is_settled": false, "nearest_atoms_Å": {"O": [2.39, 2.43], "Cu": [2.4, 2.42, 2.45, 2.52, 2.55, 2.58]}, "largest_move_of_a_host_atom_Å": 0.63, "the_cell's_moment_μB": 0, "highest_filled_orbital": {"eV": -0.11, "percent_on_the_guest": 2}, "lowest_empty_orbital": {"eV": 1.75, "percent_on_the_guest": 19}}}}}, "structure": {"host": {"relaxed_in": "r²SCAN", "relaxed_by": "our DFT code", "origin_choice": 2, "cell": {"a": 4.247}, "sites": [["Cu", "4b", 0, 0, 0], ["O", "2a", 0.25, 0.25, 0.25]], "starting_structure": "a measured one from the Crystallography Open Database"}, "defect_in_r²SCAN": {"supercell_vectors_Å": [[0.0, -4.247, -8.493], [-8.493, 0.0, 4.247], [-4.247, 8.493, 0.0]], "the_16_nearest_atoms_from_the_guest_by_charge_Å": {"+1, not settled": [["Cu", -0.55, 2.3, 0.49], ["Cu", 2.36, -0.69, -0.22], ["Cu", 0.13, -0.6, -2.41], ["Cu", -0.5, -0.01, 2.48], ["Cu", -2.5, 0.05, 0.4], ["Cu", 0.11, -2.57, -0.22], ["O", 1.31, -1.75, -1.42], ["O", -1.66, 1.22, 1.62], ["Cu", 1.76, 1.75, -1.81], ["O", 0.74, 2.91, -0.74], ["O", 2.97, 0.54, 1.06], ["Cu", 1.9, 1.67, 2.08], ["O", -1.07, 0.71, -3.01], ["Cu", -2.17, 1.76, -1.91], ["O", -3.13, -1.12, -0.91], ["O", 0.68, -1.28, 3.14]]}}}, "notes": {"on all the methods": ["Charges from +3 to −1 were calculated, in a supercell of 54 atoms whose images lie 9.5 Å apart. There, at one mean-value k-point, away from Γ, VASP relaxed nine defect structures with PBEsol, and then, with r²SCAN, the best at each charge that the defect held. A relaxation stops, often at its first step in the second functional, once it is predicted to gain under 4 meV more in the first or 8 meV in the second (16 after its first step), and that gain is counted. One that runs out of steps may have up to 50 meV left. The size correction (after Kumagai and Oba) uses a static permittivity of 9.2.", "Only its likeliest places were calculated, so a lower one may have been missed.", "A guest that takes a host atom's site, and leaves that atom between the others, can count as this defect too, but the search often misses such forms. The values aren't compared with those of the two as separate defects, which may cost less.", "Only the nearest neighbours are listed, so longer bonds may be left out.", "Every value leaves out spin–orbit coupling, which in r²SCAN narrows the host's gap by 0.09 eV (11%). It is strong in the 5d shell of Au, so any level or spin that involves that shell is less sure.", "The host was relaxed with its symmetry kept. On a coarser k-mesh that both codes took, VASP's gap with the supercell's PAW files differs from our DFT code's in HSE06 by +0.007 eV (+0.4%), and in DD-RSH-CAM by +0.018 eV (+0.8%).", "DD-RSH-CAM's share of exact exchange comes from the electronic permittivity in r²SCAN, and wasn't made self-consistent. Fitted to the screening in the random-phase approximation on r²SCAN's bands, its inverse range is 1.37 Å⁻¹.", "The search can miss a lower structure. In the quickest 59 settled defects of a random sample, twelve further random starting structures at each charge that they held lowered the least energy at some Fermi level by over 0.1 eV in 8, in r²SCAN's first supercell, and by up to 1.3 eV (26% of that gap). This record's search had no such random structures.", "To scale any error here, 0.1 eV is 4.9% of this crystal's gap in HSE06. The tests and other runs of ours that the methods' notes cite mostly used earlier builds of the programs."], "on r²SCAN": ["The band edges are HSE06's, by our DFT code, 2.0 eV apart, with the top placed by VASP. Aligned by the mean electrostatic potential, HSE06's valence-band top lies 0.82 eV below r²SCAN's, and its conduction-band bottom 0.42 eV above r²SCAN's, whose gap is 0.79 eV with the supercell's settings. Unless it is said below, a deep level stays put while those edges move, so its depth changes by that edge's shift.", "The defect's levels aren't settled, since at a charge of 0 and −1 a rearrangement reached the far half of the cell. Started from the same rearrangement, the perfect supercell gains nothing that matters in PBEsol, so the rearrangement is the defect's own, and reaches too far for this cell.", "The study goes on without counting those runs of the defect, so none of the numbers below is settled. That leaves no calculated state at a charge of 0 and −1, though one there may be stable. It may lie far lower, so any formation energy below may be far too high, and any charge beyond those that were calculated is a guess. As the Fermi level rises through the gap, the defect's charge goes from +1 to 0. (+1/0) isn't settled: at a charge of 0, a state that holds its electron may be missing. It isn't known whether the defect can turn negative.", "At a charge of +1, it has 6 Cu at 2.42 to 2.58 Å and 2 O at 2.61 Å, and 4 O atoms have moved 0.7 to 0.8 Å off their sites.", "Formation energy, not settled: 2.79 eV with the Fermi level in mid-gap (1.77 eV at the valence-band top and 3.66 eV or less at the conduction-band bottom), under the conditions of growth that favour the defect most, with a chemical potential, counted from the element at 0 K, of −0.17 eV for Au, in equilibrium with elemental Cu and solid Cu₃Au from the Materials Project. These energies put the crystal 34 meV per atom above its competing phases of other formulas, so it is taken as level with them, which narrows the chemical potentials' range or fixes them.", "At a charge of +1 and −1 at least one starting structure didn't settle, or moved atoms too far out for this cell, and is left out. Where Au has a partly filled d or f shell, its levels are less sure, since r²SCAN misplaces such a shell. No sure result came of the search for a distortion that traps an electron at a charge of +1, so a lower state at a charge of 0 may have been missed.", "These further numbers aren't settled. States at a charge of 0 and −1 aren't counted, since a rearrangement reached the far half of the cell. If they are counted, then by r²SCAN's own states, at +1, 0 and −1, (+1/0) lies 0.89 eV above the valence-band top, and (0/−1) lies 0.45 eV below the conduction-band bottom. The formation energy in mid-gap is then 2.66 eV, under the conditions of growth that favour the defect most.", "The chemical potentials rest on energies at 0 K in r²SCAN, by our DFT code, of the elements, the host and any competing phases, each relaxed within its symmetry and searched for lower magnetic states in small cells. Those phases were picked from lists of known and predicted crystals by earlier calculations and learned potentials' estimates, so one may have been missed. Unmeasured cells that seem to be only the host with a little of the guest weren't counted."], "on HSE06": ["The defect's levels aren't settled, since at a charge of 0 and −1 a rearrangement reached the far half of the cell. Started from the same rearrangement, the perfect supercell gains nothing that matters in PBEsol, so the rearrangement is the defect's own, and reaches too far for this cell. The study goes on without counting those runs of the defect, so none of the numbers below is settled. That leaves no calculated state at a charge of 0 and −1, though one there may be stable. It may lie far lower, so any formation energy below may be far too high, and any charge beyond those that were calculated is a guess.", "Our DFT code then relaxed the perfect cell and three of the defect's structures in HSE06, on the same lattice. The perfect cell's atoms moved by up to 0.01 Å, which gained 0.01 eV, and the defect's structures were given the same moves beforehand. The valence-band top is the perfect cell's highest level, moved by HSE06's step from its k-point to the true top, and the gap of 2.0 eV is HSE06's by our DFT code.", "At each structure's end our DFT code searched for a lower electronic state, with the net spin free. The atoms were held in that search, so it can miss a state that is lower only once they have moved. For the states that count it found none more than 0.03 eV lower.", "As the Fermi level rises through the gap, the defect's charge goes from +1 to 0. (+1/0) isn't settled: at a charge of 0, a state that holds its electron may be missing. It isn't known whether the defect can turn negative.", "Counting from the valence-band top, the study from r²SCAN's energies, in the same gap, has (+1/0) not settled.", "At a charge of +1, it has 6 Cu at 2.43 to 2.56 Å and 2 O at 2.47 to 2.50 Å.", "The defect's own relaxation in HSE06 gained 0.14 eV at +1.", "At a charge of +1 and −1 at least one starting structure didn't settle, or moved atoms too far out for this cell, and is left out. Where Au has a partly filled d or f shell, its levels are less sure, since its starting structures and spins come from semilocal functionals, and a hybrid too can misplace such a shell. No sure result came of the search for a distortion that traps an electron at a charge of +1, so a lower state at a charge of 0 may have been missed.", "These further numbers aren't settled. States at a charge of 0 and −1 aren't counted, since a rearrangement reached the far half of the cell before the hybrid's own relaxation. If they are counted, then by HSE06's own states, at +1, 0 and −1, (+1/0) lies 0.78 eV above the valence-band top, and (0/−1) lies 0.41 eV below the conduction-band bottom."], "on DD-RSH-CAM": ["The defect's levels aren't settled, since at a charge of 0 and −1 a rearrangement reached the far half of the cell. Started from the same rearrangement, the perfect supercell gains nothing that matters in PBEsol, so the rearrangement is the defect's own, and reaches too far for this cell. The study goes on without counting those runs of the defect, so none of the numbers below is settled. That leaves no calculated state at a charge of 0 and −1, though one there may be stable. It may lie far lower, so any formation energy below may be far too high, and any charge beyond those that were calculated is a guess.", "Our DFT code then relaxed the perfect cell and three of the defect's structures in DD-RSH-CAM, on the same lattice. The perfect cell's atoms moved by up to 0.01 Å, which gained 0.01 eV, and the defect's structures were given the same moves beforehand. The valence-band top is the perfect cell's highest level, moved by DD-RSH-CAM's step from its k-point to the true top, and the gap of 2.3 eV is DD-RSH-CAM's by our DFT code. DD-RSH-CAM's share of exact exchange falls from 100% at short range to 12% at long range, which is the inverse of the crystal's electronic permittivity, and is half way between at 0.3 Å. In our tests DD-RSH-CAM gives Cu₂O its measured gap, but makes those of CuCl, CuBr and CuI 0.5 to 0.8 eV too wide.", "At each structure's end our DFT code searched for a lower electronic state, with the net spin held, since that search didn't finish in the perfect cell. The atoms were held in that search, so it can miss a state that is lower only once they have moved. For the states that count it found none more than 0.03 eV lower.", "As the Fermi level rises through the gap, the defect's charge goes from +1 to 0. (+1/0) isn't settled: at a charge of 0, a state that holds its electron may be missing. It isn't known whether the defect can turn negative.", "Counting from the valence-band top, the study from r²SCAN's energies, in HSE06's gap of 2.0 eV, has (+1/0) not settled.", "At a charge of +1, it has 2 O at 2.39 to 2.43 Å and 6 Cu at 2.40 to 2.58 Å.", "The defect's own relaxation in DD-RSH-CAM gained 0.26 eV at +1.", "At a charge of +1 and −1 at least one starting structure didn't settle, or moved atoms too far out for this cell, and is left out. Where Au has a partly filled d or f shell, its levels are less sure, since its starting structures and spins come from semilocal functionals, and a hybrid too can misplace such a shell. No sure result came of the search for a distortion that traps an electron at a charge of +1, so a lower state at a charge of 0 may have been missed.", "These further numbers aren't settled. States at a charge of 0 and −1 aren't counted, since a rearrangement reached the far half of the cell before the hybrid's own relaxation. If they are counted, then by DD-RSH-CAM's own states, at +1, 0 and −1, (+1/0) lies 0.64 eV above the valence-band top, and (0/−1) lies 0.02 eV below the conduction-band bottom."]}, "run_times": ["HSE06 single point, with a search for lower states, in our DFT code (54 atoms): 329 s on 8 vCPUs (AMD EPYC).", "HSE06 relaxation, with a search for lower states, in our DFT code, 5 runs (54 to 55 atoms): 165 to 1,823 s each on 8 vCPUs (AMD EPYC, Intel Xeon).", "HSE06 band edges of the host in our DFT code (6 atoms): 7 s on 16 vCPUs (AMD EPYC).", "DD-RSH-CAM single point, with a search for lower states, in our DFT code (54 atoms): 2,139 s on 8 vCPUs (AMD EPYC).", "DD-RSH-CAM relaxation, with a search for lower states, in our DFT code, 5 runs (54 to 55 atoms): 234 to 2,702 s each on 8 vCPUs (AMD EPYC, Intel Xeon).", "DD-RSH-CAM band edges of the host in our DFT code (6 atoms): 8 s on 16 vCPUs (AMD EPYC)."]}